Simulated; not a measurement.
{"formula": "CdCN2", "space_group": "R-3m", "property": "point defect", "of": {"defect": "S on N's site"}, "method": {"name": "r²SCAN supercell at one k-point, searched from several starting structures in PBEsol, relaxed in VASP, given its energies by single points in our DFT code, corrected for its size, and set against HSE06's band edges", "program": "VASP 6.6.1 for the supercells' structures, with our DFT code for their energies, our DFT code for the band edges and the permittivity, and pydefect 0.10.1 for the correction", "known_error": "Twenty donors' levels were 0.15 eV from measured ones on average, but the seven deeper than 0.1 eV were 0.4 off and the worst 1.4; formation energies were 0.5 eV off for Schottky and Frenkel pairs, nearly all in halides, and a like calculation of neutral oxygen vacancies was 0.8 eV off. All those tests but the oxygen vacancies' had VASP's energies for the supercells, and not our DFT code's. The cells weren't relaxed again in our DFT code, which would usually change the energies only slightly. A capture's relaxation and emission peak are more sensitive to that."}, "notes": ["Charges from +1 to −1 were calculated, in a supercell of 64 atoms whose images lie 9.5 Å apart. There, at one mean-value k-point, away from Γ, VASP relaxed nine defect structures with PBEsol, and then, with r²SCAN, the best at each charge that the defect held. A relaxation stops, often at its first step in the second functional, once it is predicted to gain under 4 meV more in the first or 8 meV in the second, and that gain is counted. One that runs out of steps may have up to 50 meV left. The size correction (after Kumagai and Oba) uses a static permittivity of 8.1 to 16.9 by axis.", "The remaining notes are on the crystal's structure and ground state.", "The gap in r²SCAN is typically 20 to 30% too narrow, by our tests."], "caution": "Some of these results are doubtful; see the notes after them.", "structure": {"cell": {"a": 3.547, "c": 14.549}, "sites": [["Cd", "3a", 0, 0, 0], ["C", "3b", 0, 0, 0.5], ["N", "6c", 0, 0, 0.4156]], "relaxed_in": "r²SCAN", "starting_structure": "a measured one from the Crystallography Open Database"}, "values": {"host_band_gap_eV": 3.63, "stable_charges": [1, -1], "transition_levels": [{"charges": "+1/-1", "above_valence_band_eV": 2.12, "below_conduction_band_eV": 1.51}], "formation_energy_with_fermi_level_at_valence_band_top_eV": {"+1": 1.47, "0": 3.82, "-1": 5.72}, "formation_energy_with_fermi_level_in_mid_gap_eV": 3.29, "growth_for_these_energies": {"chemical_potentials_from_elements_at_0_K_eV": {"S": -1.62, "N": -0.04}, "in_equilibrium_with": ["elemental C", "elemental Cd", "solid CdS from the Materials Project"]}, "capture_of_a_carrier": {"charge_before": -1, "captures": "hole", "zero_phonon_line_eV": 1.9, "relaxation_energy_eV": null, "mean_phonon_energy_meV": null, "huang_rhys_factor": null, "classical_barrier_to_nonradiative_capture_eV": null, "emission_peak_if_radiative_eV": null, "emission_width_at_300_K_eV": null}}, "ground_state": {"method": "r²SCAN", "program": "our DFT code", "energy_above_hull_meV_per_atom": 0, "magnetic_order": "none"}, "notes_on_the_results": {"notes": ["Aligned by the mean electrostatic potential, HSE06's valence-band top lies 0.48 eV below r²SCAN's, and its conduction-band bottom 0.36 eV above r²SCAN's, whose gap is 2.79 eV with the supercell's settings. Unless it is said below, a deep level stays put while those edges move, so its depth changes by that edge's shift.", "The formation energies and levels are from single points in our DFT code with r²SCAN, at the same k-point, on the structures that VASP relaxed: the perfect cell's and the defect's at charges of +1, 0 and −1. The elements' energies are our DFT code's too, as the chemical potentials are. The structures, the spins, the orbitals that decide which states count and the relaxation that follows a capture are VASP's. So are r²SCAN's own gap and band edges above.", "The level (+1/−1) takes more than one electron at once (negative U), and there the charge 0 lies 0.23 eV higher.", "At a charge of +1, it has 1 C at 1.58 Å, where N had 1 C at 1.23 Å. At a charge of −1, it has 3 Cd at 2.37 to 2.48 Å, 1 C at 2.39 Å and 1 N at 2.83 Å, where N had 1 C at 1.23 Å, 3 Cd at 2.37 Å and 1 N at 2.46 Å, and one C atom has moved 1.1 Å away from the defect's site.", "By these energies the crystal can't form from N₂ at 1000 K and 1 bar (−1.03 eV for N), so the growth that needs the least of that gas is taken, whether or not it is the best.", "At a charge of −1 the defect can capture a hole from the valence-band top, which frees 1.90 eV. The energy that the atoms then give to phonons is uncertain, since before they move the captured carrier may lie partly in a band, so it isn't given, and nor is what follows from it. Any error in HSE06's gap passes into these energies. This capture is at the level (0/−1), 1.90 eV above the valence-band top and 1.73 eV below the conduction-band bottom. That isn't among the levels above, since the state at a charge of 0 misses being stable by 0.23 eV where it comes nearest. In that state, with one unpaired electron and 59% of the atoms' spin on one C and one N, it has 1 C at 1.70 Å and 1 Cd at 2.50 Å, where N had 1 C at 1.23 Å and 1 Cd at 2.37 Å.", "At a charge of −1 at least one starting structure didn't settle, or rearranged the whole cell, and is left out.", "Only the nearest neighbours are listed, so longer bonds may be left out. HSE06 often makes so wide a gap too narrow, by a few tenths of an eV or, in the widest, by over 2 eV, so levels may lie further from one edge or both than is given, and one just inside the true gap may be missed. The edges' error also passes into the formation energies of charged states, and of those with a shallow or localised carrier."]}, "run_times": {"this_property": ["Our DFT code, r²SCAN single point, 5 runs: from 4 s (4 atoms, 196 k-points) to 2.1 min (64 atoms, 1 k-point, spin-polarised) on 4 vCPUs, summing to 5.7 min.", "Our DFT code, HSE06 single point with band energies (4 atoms, 196 k-points, bands at 2 k-points): 13 s on 16 vCPUs (AMD EPYC).", "Our DFT code, r²SCAN single point with band energies (4 atoms, 320 k-points, bands at 4 k-points): 4 s on 4 vCPUs (AMD EPYC).", "Our DFT code, r²SCAN DFPT Γ-point phonons, permittivity and Born charges with their ground state (4 atoms, 320 k-points, further k-points of its own for the field's response): 14 s on 4 vCPUs (AMD EPYC).", "pydefect, finite-size charge corrections, 9 runs: 2 to 3 s each on 4 vCPUs, summing to 24 s.", "Its runs, timed or not, include those on the perfect crystal, and any on an element, but not those behind its hull of competing phases."]}}